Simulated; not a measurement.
{"title": "The residual resistivity of CoSi2 (fluorite) with Ag on sites of Co, 2.9 for each 100 of all its sites, which is 9% of its Co sites", "composition, at.%": {"Co": 30.4, "Si": 66.7, "Ag": 2.9}, "the perfect crystal": "CoSi2 (fluorite), Fm-3m (225)", "series": ["The residual resistivity of CoSi2 (fluorite) with Ag on sites of Co", "The residual resistivity of CoSi2 (fluorite) with defects, about 3 for each 100 of all the crystal's sites", "The residual resistivity of silicides with Ag on sites of the other element, about 3 for each 100 of all the crystal's sites"], "method": "The Kubo–Greenwood formula, summed by our own script on the levels and velocities of plane-wave PAW DFT in VASP 6.6.1, in r²SCAN, PBEsol and LDA, all on structures that PBEsol relaxed at 400 eV on 2×2×2 k-points. Each method has one self-consistent run on each cell, on 8 other inequivalent k-points, at 400 eV, with a Gaussian smearing of 0.1 eV and the PBE PAW datasets Si, Co and Ag. These cells have no spin, since PBEsol, begun with parallel moments, had kept none over 0.15 μB by the end of its relaxation, though its iterations can lose weak ones. A periodic cell conducts perfectly by itself, so each one's conductivity, as a mean over directions, was summed with an added scattering rate η of 0.1 to 0.5 eV (a Lorentzian's half width), and fitted to 1/(ρ + aη) + cη. The result is the cells' mean ρ, and the extrapolation is our own. The atoms are at rest, so it leaves out phonons, as well as grain boundaries, surfaces, spin–orbit coupling and localisation beyond the cell.", "structures found by": "Three supercells of different shapes each had 69 Co and 138 Si sites. In each, 6 random Co atoms were replaced by Ag. Each cell was shaken and relaxed on the learned potential PET-MAD, and PBEsol then relaxed its atoms and its cell. The disorder is frozen in, and wasn't annealed. We didn't calculate whether the crystal would hold so much, or would hold it in this form, so a real film may instead have other defects, clusters or a second phase.", "our tests": "We compared about 680 of our results with about 3 defects for each 100 sites, in PBEsol, with the dilute limit by another method and program, which they needn't match exactly. In hosts with ample carriers, about 530 defects with no spin gave a median of 0.99 times that limit, with four fifths between 0.78 and 1.22 times, and all between 0.3 and 2.5. Another 70 weak scatterers, whose limit is under 5 µΩ·cm, gave 0.8 to 2.3 times, and 34 that were run with spin 0.2 to 1.9. In semimetals and other hosts with few carriers, 46 gave 0.1 to 3.3 times. That leaves out the cases that we call unresolved and ten whose guests lay in another place, and no larger amount was compared. The functionals share these errors, so their spread is no bound on them.", "lab check": "This method narrowly passed its lab check on crystals. r²SCAN (or PBEsol, for three with moments) was off by a factor of 1.32 on average, where our limit for passing is 1.35, against the measured residual resistivities of 21 crystals with 2 to 26% of vacancies or solutes. It gave 0.6 to 1.3 times the measured value, but 3.5 times for one nitride whose perfect crystal is unstable. It put in the right order all ten pairs that differ only in amount, and whose measured values differ by over 20%. None had interstitials or exchanged atoms, and none was of NiAl, TiN, Ru, Mo, Rh or Ir.", "doubts": ["Some of these results are doubtful; see the notes after them."], "results": {"r²SCAN": {"the residual resistivity, in µΩ·cm": 9.7, "the same from each cell alone, µΩ·cm": [9.2, 8.6, 11.3], "the same from η of 0.2 to 0.6 eV, µΩ·cm": 11.9, "the same for the perfect crystal, which should give zero, µΩ·cm": 0.3, "states at the Fermi level, per eV and atom": 0.27, "the perfect crystal's states there": 0.31}, "PBEsol": {"the residual resistivity, in µΩ·cm": 8.8, "the same from each cell alone, µΩ·cm": [8.6, 8.1, 9.7], "the same from η of 0.2 to 0.6 eV, µΩ·cm": 11.1, "the same for the perfect crystal, which should give zero, µΩ·cm": 0.4, "states at the Fermi level, per eV and atom": 0.28, "the perfect crystal's states there": 0.34}, "LDA": {"the residual resistivity, in µΩ·cm": 8.4, "the same from each cell alone, µΩ·cm": [8.2, 7.8, 9.2], "the same from η of 0.2 to 0.6 eV, µΩ·cm": 10.6, "the same for the perfect crystal, which should give zero, µΩ·cm": 0.4, "states at the Fermi level, per eV and atom": 0.28, "the perfect crystal's states there": 0.34}}, "the methods' range, as % of their mean": 14, "the resistivity over the number of defects for each 100 of all the sites, µΩ·cm": {"r²SCAN": 3.3, "PBEsol": 3.0, "LDA": 2.9}, "each element's rough share of the states at the Fermi level within the atoms' spheres, in r²SCAN, %": {"Co": 74, "Si": 23, "Ag": 3}, "the relaxed cells, in PBEsol": {"density, g/cm³": 5.15, "the perfect crystal's density, g/cm³": 5.09, "swelling over the perfect crystal with as many sites, % by volume (unsure by 0.5 points or more)": 2.6, "the largest principal strain of any cell against the perfect crystal, at equal volumes, % (unsure by up to 2 points)": 0.5, "rms move of the atoms from their sites, Å": 0.1, "shortest and typical distance from an atom of the first element to the nearest of the second, Å": {"Ag–Ag": [3.78, 3.82], "Ag–Co": [3.73, 3.77], "Ag–Si": [2.46, 2.47], "Co–Co": [3.7, 3.75], "Co–Si": [2.23, 2.27], "Si–Si": [2.46, 2.58]}}, "the first cell": {"vectors, Å": [[5.372, -8.047, 8.074], [-10.709, -8.026, -2.694], [8.018, -8.027, -10.72]], "atoms, Å": [["Si", 1.38, -14.6, -9.24], ["Si", 4.01, -12.01, -6.67], ["Si", 4.01, -12.01, -9.33], ["Si", 6.65, -9.37, -6.66], ["Si", 6.65, -9.38, -9.32], ["Si", -1.49, -14.59, -9.23], ["Si", 1.3, -17.39, -6.64], ["Si", 3.89, -14.6, -3.88], ["Si", 3.91, -14.61, -6.74], ["Si", 6.68, -12.03, -3.99], ["Si", 6.68, -12.04, -6.65], ["Si", -1.36, -17.4, -6.65], ["Si", -1.48, -17.53, -9.23], ["Si", 1.29, -14.7, -6.64], ["Si", 3.9, -17.5, -3.86], ["Si", 6.7, -14.73, -1.28], ["Si", 6.81, -14.63, -3.86], ["Si", 9.36, -12.05, -1.29], ["Si", 9.35, -12.07, -3.96], ["Si", 1.3, -17.39, -3.98], ["Si", 6.71, -17.4, -1.26], ["Si", 4.0, -6.68, -6.69], ["Si", 9.38, -14.75, -1.27], ["Si", 1.32, -20.06, -1.29], ["Si", 1.32, -20.08, -3.95], ["Si", 4.01, -17.38, -1.27], ["Si", -1.35, -12.01, -9.35], ["Si", 1.33, -9.35, -6.69], ["Si", -1.35, -14.73, -6.65], ["Si", 1.33, -12.03, -4.02], ["Si", 1.34, -12.03, -6.68], ["Si", 4.01, -9.36, -4.01], ["Si", 4.01, -9.38, -6.67], ["Si", -4.04, -14.71, -6.7], ["Si", -4.05, -14.73, -9.35], ["Si", -1.36, -12.02, -6.68], ["Si", 1.32, -14.73, -4.0], ["Si", 4.02, -12.05, -1.33], ["Si", 4.03, -12.04, -3.99], ["Si", 6.69, -9.38, -1.34], ["Si", 6.69, -9.38, -3.99], ["Si", -1.35, -14.71, -4.03], ["Si", 1.35, -17.42, -1.32], ["Si", 4.03, -14.72, 1.33], ["Si", 4.03, -14.74, -1.29], ["Si", 6.7, -12.06, 1.33], ["Si", 6.71, -12.06, -1.31], ["Si", -1.34, -17.39, -1.37], ["Si", -1.34, -17.42, -4.01], ["Si", 1.34, -14.71, -1.34], ["Si", 6.73, -14.75, 1.37], ["Si", -6.7, -12.06, -6.74], ["Si", 9.39, -12.08, 1.36], ["Si", -4.01, -9.35, -6.73], ["Si", -4.01, -12.06, -6.71], ["Si", -1.33, -9.38, -4.07], ["Si", -1.33, -9.37, -6.71], ["Si", 1.38, -6.69, -4.06], ["Si", -1.33, -12.06, -4.04], ["Si", 1.39, -9.38, -1.36], ["Si", 1.38, -9.4, -4.04], ["Si", 4.03, -6.7, -1.36], ["Si", 4.03, -6.71, -4.03], ["Si", -4.01, -12.05, -4.06], ["Si", -1.31, -14.75, -1.4], ["Si", 1.36, -12.05, 1.32], ["Si", 1.37, -12.07, -1.35], ["Si", 4.02, -9.39, 1.3], ["Si", 4.04, -9.39, -1.35], ["Si", -4.02, -14.73, -1.44], ["Si", -4.01, -14.74, -4.05], ["Si", -1.32, -12.05, -1.39], ["Si", 1.38, -14.73, 1.32], ["Si", 4.14, -11.96, 3.91], ["Si", 4.04, -12.06, 1.32], ["Si", 6.59, -9.5, 3.88], ["Si", 6.71, -9.4, 1.29], ["Si", -1.22, -14.62, 1.2], ["Si", 1.37, -4.04, -4.05], ["Si", -6.62, -9.49, -3.98], ["Si", -1.21, -17.53, 1.22], ["Si", -4.12, -6.79, -4.17], ["Si", -3.99, -9.39, -4.08], ["Si", -1.08, -6.7, -1.37], ["Si", -1.2, -6.8, -4.16], ["Si", 1.37, -4.04, -1.37], ["Si", -4.01, -12.07, -1.41], ["Si", -1.2, -9.47, 1.42], ["Si", -1.19, -9.49, -1.48], ["Si", 1.39, -6.71, 1.33], ["Si", 1.42, -6.7, -1.36], ["Si", -6.69, -12.09, -1.38], ["Si", -6.68, -12.08, -4.06], ["Si", -4.1, -9.48, -1.47], ["Si", -1.31, -12.05, 1.31], ["Si", 1.38, -9.36, 4.04], ["Si", 1.39, -9.37, 1.32], ["Si", 3.92, -6.82, 3.9], ["Si", 4.02, -6.7, 1.29], ["Si", -3.89, -11.98, 1.2], ["Si", -1.27, -14.62, 4.12], ["Si", -4.12, -3.9, -1.22], ["Si", 1.26, -11.95, 3.92], ["Si", 4.01, -9.38, 6.73], ["Si", 4.01, -9.38, 4.02], ["Si", -4.01, -14.75, 4.26], ["Si", -4.01, -14.73, 1.06], ["Si", -1.33, -12.05, 4.05], ["Si", 1.24, -1.45, -1.25], ["Si", -6.67, -6.6, -1.39], ["Si", -6.65, -9.48, -1.42], ["Si", 3.93, -14.62, -9.28], ["Si", -4.21, -6.68, -1.34], ["Si", 6.68, -12.03, -9.35], ["Si", -1.22, -3.91, -1.23], ["Si", -9.48, -9.51, -1.4], ["Si", -4.08, -9.44, 1.42], ["Si", 6.8, -14.63, -6.75], ["Si", -1.2, -6.59, 1.44], ["Si", 9.35, -12.08, -6.67], ["Si", 1.35, -4.05, 1.37], ["Si", 1.4, -17.49, -9.25], ["Si", 4.1, -19.99, -6.56], ["Si", 6.8, -17.49, -3.85], ["Si", -1.22, -9.46, 3.96], ["Si", 9.37, -14.73, -3.98], ["Si", 1.36, -6.7, 4.05], ["Si", 1.22, -20.0, -6.55], ["Si", -6.8, -11.98, 1.23], ["Si", 3.91, -17.47, -6.74], ["Si", 6.67, -20.06, -3.96], ["Si", 4.01, -9.35, -9.35], ["Si", 9.4, -17.39, -3.98], ["Si", 12.01, -14.73, -1.23], ["Si", 11.94, -14.84, -3.85], ["Si", 3.99, -20.06, -3.93], ["Si", -1.48, -14.61, -12.07], ["Si", 1.3, -12.0, -9.33], ["Co", 2.63, -13.35, -10.68], ["Co", 5.35, -10.7, -10.7], ["Co", -0.02, -18.76, -8.0], ["Co", 2.66, -16.05, -8.01], ["Co", 5.35, -13.38, -8.02], ["Co", 8.0, -10.74, -7.99], ["Co", 2.66, -18.74, -5.31], ["Co", 8.04, -13.39, -5.32], ["Co", 5.35, -18.73, -2.61], ["Co", 8.06, -16.07, -2.61], ["Co", 10.69, -13.4, -2.6], ["Co", -2.73, -13.35, -10.68], ["Co", -2.7, -16.06, -8.0], ["Co", -0.03, -13.36, -7.99], ["Co", 2.67, -10.7, -8.01], ["Co", 5.34, -8.04, -8.0], ["Co", -0.01, -16.06, -5.34], ["Co", 2.66, -13.36, -5.33], ["Co", 5.35, -10.71, -5.33], ["Co", -0.01, -18.74, -2.66], ["Co", 2.66, -16.05, -2.64], ["Co", 5.36, -13.39, -2.64], ["Co", 8.03, -10.72, -2.65], ["Co", 5.37, -16.07, 0.04], ["Co", 8.05, -13.4, 0.03], ["Co", -5.36, -13.38, -8.05], ["Co", -2.69, -10.69, -8.04], ["Co", -2.68, -13.38, -5.37], ["Co", 0.0, -10.7, -5.37], ["Co", 2.69, -8.03, -5.37], ["Co", -2.67, -16.07, -2.71], ["Co", 0.01, -13.38, -2.7], ["Co", 2.7, -10.72, -2.68], ["Co", 5.35, -8.04, -2.68], ["Co", 0.02, -16.07, -0.02], ["Co", 2.69, -13.39, 0.01], ["Co", 5.36, -10.73, -0.01], ["Co", 5.39, -13.4, 2.67], ["Co", 8.05, -10.73, 2.67], ["Co", -5.35, -10.72, -5.4], ["Co", -2.68, -8.03, -5.39], ["Co", -5.35, -13.39, -2.72], ["Co", -2.67, -10.7, -2.72], ["Co", 0.07, -8.05, -2.73], ["Co", 2.69, -5.36, -2.71], ["Co", -2.65, -13.38, -0.08], ["Co", 0.04, -10.72, -0.02], ["Co", 2.7, -8.04, -0.03], ["Co", -0.01, -13.38, 2.67], ["Co", 2.69, -10.71, 2.67], ["Co", 5.34, -8.07, 2.61], ["Co", 5.37, -10.71, 5.37], ["Co", -8.04, -10.74, -2.69], ["Co", -5.4, -8.04, -2.71], ["Co", -5.36, -10.72, -0.01], ["Co", 0.05, -5.34, 0.0], ["Co", -2.66, -10.73, 2.69], ["Co", 0.05, -8.04, 2.69], ["Co", 2.68, -5.38, 2.68], ["Co", -2.67, -13.36, 5.44], ["Co", 0.02, -10.71, 5.4], ["Co", 2.7, -8.04, 5.39], ["Co", 7.99, -8.05, -10.65], ["Ag", -0.06, -16.07, -10.66], ["Ag", 5.36, -16.06, -5.3], ["Ag", -2.68, -16.08, 2.65], ["Ag", -2.67, -5.35, -2.71], ["Ag", -2.64, -8.04, -0.02], ["Ag", -5.35, -13.41, 2.68]]}, "notes_on_the_results": {"doubts": ["In r²SCAN, PBEsol and LDA a higher range of η moves the value by over 20%."]}, "run_times": ["relaxations with the learned potential PET-MAD, and not DFT, 4 runs (207 atoms): 24 to 48 s each on 4 vCPUs (AMD EPYC, Intel Xeon).", "PBEsol test for moments, in VASP, 4 runs (207 atoms): 1,415 to 2,155 s each on 32 vCPUs (AMD EPYC).", "PBEsol relaxation, in VASP, 4 runs (207 atoms): 724 to 1,798 s each on 32 vCPUs (AMD EPYC).", "r²SCAN single point with optical matrix elements, in VASP, 6 runs (207 atoms): 1,661 to 4,040 s each on 32 vCPUs (AMD EPYC, Intel Xeon).", "PBEsol single point with optical matrix elements, in VASP, 6 runs (207 atoms): 1,045 to 2,871 s each on 32 vCPUs (AMD EPYC, Intel Xeon).", "LDA single point with optical matrix elements, in VASP, 6 runs (207 atoms): 1,106 to 1,975 s each on 32 vCPUs (AMD EPYC, Intel Xeon)."]}